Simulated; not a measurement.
{"material": "amorphous HfO₂", "defect": "interstitial K", "method": "These results are calculated by density functional theory, in the hybrid HSE06 unless a key names another functional. The film is modelled by 6 periodic cells, with no surface, which were chosen from 12 for a low energy and a wide gap. First the learned potential PET-MAD-S 1.6 quenched them from the melt at about 70 K/ps, with springs to keep hot anions from pairing. r²SCAN then aged each by keeping whichever of over 100 local disturbances lowered it, and r²SCAN+rVV10 relaxed it to zero stress. Plain r²SCAN then relaxed its atoms once more. Each site is a random hollow of a cell. The film only relaxes about the defect, and isn't melted or annealed with it, so an impurity that was there during growth may be bonded otherwise. The search can move the defect by a bond or more, and to another place at each charge. Our plane-wave PAW DFT code relaxed each charge at fixed volume and spin, first in r²SCAN (500 eV) from distorted starts and from the neighbouring charges' structures, and then in HSE06 (450 eV) from the best of those, at Γ. Spin–orbit coupling and zero-point motion are left out. Charged cells have Kumagai and Oba's correction, and vertical levels that of Gake et al., both in our own code, with the film's dielectric constants from perturbation theory in r²SCAN, at Γ in one to three of its cells.", "known_error": "In our tests, mostly on vacancies, H and main-group guests in oxides and nitrides, a site's thermodynamic level in HSE06 moved by 0.05 eV in VASP at the same structures (root mean square), by 0.2 in a cell four times as large, and by 0.2 with 60% more starts, which moved a mean of six sites by 0.1. Most hardly moved, and a few by 1 eV or more. Those starts moved HSE06's vertical levels by 0.4 eV, and formation energies in both HSE06 and r²SCAN by 0.2, apart from two sites in Si₃N₄. Where we compared them, HSE06's gaps of such cells lay from about 1.5 eV under measured ones (SiO₂ and AlN) to about 1 over (Nb₂O₅), so whether a level near an edge is in a real film's gap isn't settled.", "check_against_measurements": "In HSE06, eleven vertical levels in amorphous oxides were 0.9 eV from measured absorption, photoemission and detrapping energies (root mean square), which misses our bar of 0.6, though an absorption also has the attraction that these leave out. The error in a change was 1.2 eV, against 2.1 for predicting none. HSE06's thermodynamic levels in two silicate glasses failed against redox potentials in melts: under 80% of pairs were in order, and changes were worse than predicting none. A melt compensates each charge and these cells don't, and the errors follow the defect's charge, by about 1 eV for each unit.", "definitions": "A level is the Fermi level at which two relaxed charges are equal in energy, whatever barrier lies between them. A vertical level keeps the atoms of its first charge, and has no attraction between electron and hole. Each method's edges are its own highest filled and lowest empty levels of the same cell with nothing added. They can be tail states, and they and the film's own traps can lie on the miscoordinated atoms that a fast quench leaves. U is the level at which a charge gains an electron less that at which it loses one. It is given only at sites where every carrier is on or beside the defect, and the spin on the K changes in both steps with no bond between anions made or broken, so its mean needn't be the difference of the mean levels. A carrier counts as spread if under about half of it lies in a sphere of 15 atoms' volume. So small a cell can't hold a shallow, hydrogen-like state. A state with no unpaired electron is spin-restricted. Each method has its own state of each charge, which is the lowest that it found, except that one with a spread carrier has to be 0.7 eV lower to count, and one with a carrier trapped elsewhere 0.5 eV. Charges that weren't tried can be lower, as the film itself can trap further carriers. A bond is any contact within 0.45 Å of the covalent radii's sum that no third atom bridges at over 80°. Formation energies have the Fermi level at the method's own valence edge, and exchange atoms with bcc K. They leave out what the glass itself gained, where undoing the defect shows a gain. If the K held all the change, its formal valence would be the charge.", "charges_tried": ["+1", "0"], "sites": 5, "further_sites_left_out_as_their_cells_began_to_crystallise_in_the_search": ["site 2 of 6"], "levels": [{"charges": "+1/0", "above_valence_edge_in_hse06_ev": {"mean": 4.83, "standard_deviation": 0.18, "sites": 5}, "below_conduction_edge_in_hse06_ev": {"mean": 0.83, "standard_deviation": 0.15, "sites": 5}, "above_valence_edge_by_site_in_hse06_ev": [4.56, 4.96, 4.78, 5.04, 4.8], "above_valence_edge_in_r2scan_ev": {"mean": 3.99, "standard_deviation": 0.17, "sites": 5}, "notes_on_hse06": ["At all 5 sites a carrier lies mainly on the film's atoms beyond the defect's first neighbours at charge 0, in a trap that the film has anyway or that the defect made."]}], "states_in_hse06": [{"charge": "+1", "sites_where_it_is_the_lowest_of_the_charges_tried_somewhere_in_the_gap": 5, "sites_by_unpaired_electrons": {"0": 5}, "bonds_of_the_added_K": {"O": {"mean_number": 8.0, "mean_length_angstrom": 2.65}}, "formation_energy_in_r2scan_ev": {"mean": -2.86, "standard_deviation": 0.8, "sites": 5}}, {"charge": "0", "sites_by_where_its_carriers_lie": {"some trapped elsewhere in the film": 5}, "sites_where_it_is_the_lowest_of_the_charges_tried_somewhere_in_the_gap": 5, "sites_by_unpaired_electrons": {"1": 5}, "sites_by_element_with_most_spin": {"Hf": 5}, "spin_on_the_added_K_where_the_state_has_unpaired_electrons": {"mean": 0.02, "standard_deviation": 0.03, "sites": 5}, "bonds_of_the_added_K": {"O": {"mean_number": 8.2, "mean_length_angstrom": 2.67}}, "formation_energy_in_r2scan_ev": {"mean": 1.13, "standard_deviation": 0.68, "sites": 5}}], "film": {"cells": 6, "atoms_in_a_cell": {"Hf": 36, "O": 72}, "atoms_of_all_its_cells_by_number_of_bonds_in_r2scan": {"Hf": {"5": 4, "6": 77, "7": 113, "8": 20, "9": 2}, "O": {"2": 9, "3": 265, "4": 152, "5": 6}}, "density_in_r2scan_rvv10_g_per_cm3": 9.64, "static_dielectric_constant_in_r2scan": 19.14, "electronic_dielectric_constant_in_r2scan": 4.52, "gap_in_hse06_ev": 5.62, "gap_in_r2scan_ev": 4.49, "cells_found_to_trap_one_hole_stably_with_nothing_added_in_hse06": "6 of 6", "level_of_that_hole_above_valence_edge_in_hse06_ev": {"mean": 1.0, "standard_deviation": 0.14, "sites": 6}, "cells_found_to_trap_one_electron_stably_with_nothing_added_in_hse06": "5 of 5", "level_of_that_electron_above_valence_edge_in_hse06_ev": {"mean": 5.04, "standard_deviation": 0.13, "sites": 5}}, "run_times": ["a batch of r²SCAN relaxations in our DFT code, 58 runs (108 to 109 atoms): 16 to 1,293 s each on 16 vCPUs (AMD EPYC).", "a batch of HSE06 relaxations in our DFT code, 26 runs (108 to 109 atoms): 46 to 1,006 s each on 16 vCPUs (AMD EPYC)."]}